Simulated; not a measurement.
{"formula": "Rh2In2Ga", "space_group": "P4/mbm", "property": "Bader charges", "method": {"name": "r²SCAN, with Bader's analysis of the density", "program": "our DFT code", "known_error": "In our tests on over 100 crystals, our DFT code's and VASP's mean charges of an element differed by 0.01 e in the median, and by about 0.3 e at most, in perchlorates, where our DFT code's match a calculation with all the electrons."}, "notes": ["A Bader charge is not an oxidation state: in a salt it's usually smaller, and in an alloy it also counts how the atoms share the space.", "Our own script averages the atoms' charges, and gives any maximum of the density on a bond between two like atoms of a non-metal or metalloid to those atoms.", "Electrons between the atoms, as in an electride, count as an atom's unless the density has a maximum there."], "structure": {"cell": {"a": 6.511, "c": 4.111}, "sites": [["Rh", "4g", 0.1538, 0.6538, 0], ["In", "4h", 0.3427, 0.8427, 0.5], ["Ga", "2a", 0, 0, 0]], "relaxed_in": "r²SCAN", "starting_structure": "a calculated one from the Alexandria database"}, "values": {"mean_charges_e": {"Rh": -0.76, "In": 0.56, "Ga": 0.4}, "mean_basin_volumes_Å3": {"Rh": 18.6, "In": 17.6, "Ga": 14.7}}, "ground_state": {"method": "r²SCAN", "program": "our DFT code", "energy_above_hull_meV_per_atom": 68, "magnetic_order": "none"}, "run_times": {"this_property": ["Our DFT code, r²SCAN single point with Bader charges (10 atoms, 504 k-points): 39 s on 4 vCPUs (Intel Xeon)."]}}